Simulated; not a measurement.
{"formula": "In2SeS", "space_group": "P3m1", "property": "Seebeck coefficient against doping and temperature", "of": {"carriers": "electrons"}, "method": {"name": "Boltzmann equation at a constant relaxation time, on HSE06's bands with spin–orbit coupling, as our own script fitted them to its levels and r²SCAN's", "program": "The DFT code and BoltzTraP2 26.3.1", "known_error": "In our tests on 16 doped crystals with gaps under 1 eV in r²SCAN, it missed 66 measured coefficients by 20 μV/K in the median, and nine in ten by under 70. Our checks add no k-points between the lines that a note describes, so a value can occasionally be off by several times what they show, above all where many bands cross near an edge, as in a supercell."}, "notes": ["Each mass is that of one parabolic band with as many electrons and the same conductivity or Seebeck coefficient.", "The values without an axis are for grains of all orientations side by side.", "While one sign of carrier conducts, the coefficient depends on how the relaxation time changes with energy, and not on its length. The second set of values has scattering in proportion to the density of states, which in doped crystals missed measurements by more, nearly always falling short, and sometimes had the wrong sign.", "Doping only moves the Fermi level in the static crystal's bands, which is crude at 10²¹ per cm³. Phonon drag and polarons are left out, and whether the crystal can be so doped or so heated isn't calculated."], "caution": "Some of these results are doubtful; see the notes after them.", "structure": {"cell": {"a": 4.01, "c": 9.244}, "sites": [["In", "1a", 0, 0, 0], ["In", "1b", "1/3", "2/3", 0.4262], ["Se", "1a", 0, 0, 0.5609], ["S", "1b", "1/3", "2/3", 0.1664]], "relaxed_in": "r²SCAN+rVV10", "starting_structure": "a calculated one from the Alexandria database"}, "values": {"net_doping_per_cm3": [1e+18, 1e+19, 1e+20, 1e+21], "seebeck_coefficient_microvolt_per_K": {"300 K": [-294, -121, -63, null], "600 K": [-398, -214, -121, null], "900 K": [-491, -305, -175, null]}, "seebeck_coefficient_with_scattering_by_density_of_states_microvolt_per_K": {"300 K": [-249, -83, 36, null], "600 K": [-330, -143, 4, null], "900 K": [-387, -195, -34, null]}, "seebeck_coefficient_by_axis_microvolt_per_K": {"a": {"300 K": [-296, -122, -63, null], "600 K": [-400, -217, -123, null], "900 K": [-495, -310, -179, null]}, "c": {"300 K": [-290, -118, -61, null], "600 K": [-391, -208, -115, null], "900 K": [-479, -294, -163, null]}}, "conductivity_over_relaxation_time_1e18_per_ohm_m_s": {"300 K": [0.13, 1.3, 9.6, null], "600 K": [0.12, 1.2, 9.0, null], "900 K": [0.1, 1.0, 8.3, null]}, "conductivity_over_relaxation_time_by_axis_1e18_per_ohm_m_s": {"a": {"300 K": [0.14, 1.4, 11, null], "600 K": [0.13, 1.3, 10, null], "900 K": [0.11, 1.1, 9.3, null]}, "c": {"300 K": [0.11, 1.0, 7.3, null], "600 K": [0.099, 0.94, 6.9, null], "900 K": [0.082, 0.79, 6.2, null]}}, "undoped_seebeck_coefficient_microvolt_per_K": {"600 K": -455, "900 K": -324}, "undoped_seebeck_coefficient_with_scattering_by_density_of_states_microvolt_per_K": {"600 K": -861, "900 K": -576}, "undoped_seebeck_coefficient_by_axis_microvolt_per_K": {"a": {"600 K": -521, "900 K": -370}, "c": {"600 K": -303, "900 K": -212}}, "undoped_conductivity_over_relaxation_time_1e18_per_ohm_m_s": {"600 K": 0.00015, "900 K": 0.008}, "undoped_conductivity_over_relaxation_time_by_axis_1e18_per_ohm_m_s": {"a": {"600 K": 0.00015, "900 K": 0.0085}, "c": {"600 K": 0.00013, "900 K": 0.0071}}, "undoped_carriers_of_each_sign_per_cm3": {"600 K": 910000000000000.0, "900 K": 5.8e+16}, "fermi_level_above_the_conduction_band_bottom_eV": {"300 K": [-0.02, 0.07, 0.28, null], "600 K": [-0.1, 0.04, 0.25, null], "900 K": [-0.22, -0.03, 0.2, null]}, "conductivity_mass_in_electron_masses": {"300 K": [0.22, 0.23, 0.29, null], "600 K": [0.24, 0.24, 0.31, null], "900 K": [0.27, 0.28, 0.34, null]}, "seebeck_mass_in_electron_masses": {"300 K": [0.21, 0.21, 0.46, null], "600 K": [0.24, 0.25, 0.49, null], "900 K": [0.33, 0.35, 0.55, null]}, "highest_power_factor_over_relaxation_time_1e10_W_per_m_K2_s": {"300 K": 6.3, "600 K": 21, "900 K": 40}, "doping_at_that_power_factor_per_cm3": {"300 K": 3e+20, "600 K": 5e+20, "900 K": 6e+20}, "seebeck_coefficient_at_that_power_factor_microvolt_per_K": {"300 K": -52, "600 K": -82, "900 K": -107}, "with_a_coefficient_of_at_least_100_microvolt_per_K": {"highest_power_factor_over_relaxation_time_1e10_W_per_m_K2_s": {"300 K": 1.8, "600 K": 20}, "doping_at_that_power_factor_per_cm3": {"300 K": 9e+18, "600 K": 3e+20}, "seebeck_coefficient_at_that_power_factor_microvolt_per_K": {"300 K": -131, "600 K": -100}}, "gap_of_these_bands_eV": 1.04}, "ground_state": {"method": "r²SCAN+rVV10", "program": "dft", "energy_above_hull_meV_per_atom": 159, "magnetic_order": "none"}, "notes_on_the_results": {"notes": ["The bands are r²SCAN's, corrected by a fit to HSE06's own levels at 52 k-points. Near the edges the fit misses a point that is left out of it by about 1 meV, on average.", "The bands have a gap of 1.04 eV, against a gap of 0.78 eV in r²SCAN with spin–orbit coupling.", "Within 0.3 eV of their bottom, the conduction bands have minima at A (one valley) and at L (3 valleys, 0.28 eV higher). Valleys with a barrier of under 15 meV between them count as one. Where two bands cross, the interpolation can make the crossing look like a valley.", "The sums count the calculated bands' states within 1.2 eV of the band edges, with BoltzTraP2's limit on the Fermi function's argument (fd._FD_XMAX) set to 60. For the second set, our script finds the mean squared velocity at each energy in bins of 0.005 meV, on up to eight randomly shifted k-meshes.", "BoltzTraP2 interpolated the bands from 343 k-points that symmetry leaves distinct, and misses further points near the edges by about 1 meV. The crystal's lattice planes lie up to 9.2 Å apart, so each k-point near a band edge was put on a line of 16 across the zone, at right angles to those planes. As a check, the sums were repeated with lines of half as many, and with a Fourier series that is smoother from one line to the next, each time with other random shifts. That changes the given tables of Seebeck coefficients and conductivities by 1% or less, with a coefficient's size taken as at least 86 μV/K and at most 500.", "The undoped values hang on the gap, and the coefficient above all on the assumption that electrons and holes have the same relaxation time. At 600 and 900 K they hold only for a perfect crystal, since a real one's defects can outnumber so few carriers. At 300 K so few carriers cross the gap that they aren't given.", "A null Seebeck coefficient at one doping is where the Fermi level would lie over 0.5 eV beyond the gap, which wasn't calculated.", "The highest power factor is sought among the dopings of 10¹⁷ to 10²¹ per cm³ that give the coefficient the carriers' own sign, and leave the Fermi level within 0.5 eV of the gap. At 300 and 600 K its coefficient is under 100 μV/K in size, so the carriers' own conduction of heat would leave a poor thermoelectric.", "The remaining notes are on the crystal's structure and ground state.", "At its size, the gap in r²SCAN+rVV10 is typically 20 to 40% too narrow, by our tests, and can be under half the real one."]}, "run_times": {"this_property": ["r²SCAN single point, 2 runs (4 atoms): 5 s (72 k-points) and 9 s (324 k-points) on 4 vCPUs (AMD EPYC).", "r²SCAN single point with band energies, 2 runs (4 atoms, 243 k-points): 9 s (bands at 18 k-points) and 15 s (bands at 111 k-points) on 4 vCPUs (AMD EPYC).", "r²SCAN+SOC single point with band energies, 4 runs (4 atoms, 196 k-points): from 13 s (bands at 4 k-points) to 23 s (bands at 43 k-points) on 4 vCPUs (AMD EPYC), summing to 70 s.", "r²SCAN+SOC single point with band energies (4 atoms, 196 k-points, bands at 87 k-points): 12 s on 16 vCPUs (AMD EPYC).", "Gaussian-process model of a hybrid's correction to the bands, 3 runs: 2 s each on 4 vCPUs (AMD EPYC), summing to 6 s.", "HSE06+SOC single point with band energies, 2 runs (4 atoms, 75 k-points, light settings): 89 s (bands at 18 k-points) and 95 s (bands at 22 k-points) on 16 vCPUs (AMD EPYC).", "r²SCAN+SOC single point with band energies (4 atoms, 196 k-points, bands at 236 k-points): 41 s on 16 vCPUs (Intel Xeon).", "BoltzTraP2, band interpolation and Boltzmann transport, 3 runs (4 atoms, 4 bands): from 8 s (343 irreducible k-points) to 11 s (235 irreducible k-points) on 4 vCPUs (AMD EPYC), summing to 28 s.", "BoltzTraP2, band interpolation and search for valleys (4 atoms, 4 bands, 113 irreducible k-points): 3 s on 4 vCPUs (AMD EPYC).", "Together these used 73 vCPU-minutes."]}}